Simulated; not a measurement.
{"formula": "Y2W3O12", "space_group": "Pbcn", "property": "surface energy and band edges", "of": {"face": "(1 0 0)", "termination": "O, with O at 1.03 Å and WO at 1.33 Å beneath it as cut"}, "method": {"name": "r²SCAN on a slab, with HSE06 for the band edges that are marked so", "program": "dft", "known_error": "In our tests on ten faces, ionisation energies were on average 0.4 eV off in HSE06 and 0.8 in r²SCAN, and up to 1.1 and 1.7 too low (MgO), and seven faces' affinities 0.3 and 0.4 eV off on average, and up to 0.9 and 1.2; the surface energy is untested."}, "notes": ["The band edges are the crystal's own, and leave out the face's states in the gap.", "The cut breaks 3.9 Y–O (2.23 Å) bonds per nm², for the two new faces together.", "The slab is bare and stoichiometric. A learned potential (PET-OMat) chose its cut and starting positions, from which r²SCAN relaxed it, with its middle held. A reconstruction may have been missed.", "The values leave out spin–orbit coupling.", "The remaining notes are on the crystal's structure and ground state.", "A real form can lie above another if it is made at high pressure or temperature. DFT can also misrank two forms, as r²SCAN puts rutile above anatase, and hcp Co above bcc.", "In a wide-gap oxide of Ti, V, Nb, Ta, Mo or W, the gap in r²SCAN is typically 0 to 15% below the measured edge of absorption, by our tests."], "caution": "Some of these results are doubtful; see the notes after them.", "values": {"surface_energy_J_per_m2": 0.41, "ionisation_energy_eV": 8.49, "electron_affinity_eV": 3.39, "ionisation_energy_hse06_eV": 9.27, "electron_affinity_hse06_eV": 3.09, "gap_at_face_eV": 4.61, "filled_surface_states_above_valence_top_eV": 0.48, "tensile_surface_stress_averaged_over_directions_N_per_m": 0.6, "outer_atoms_move_out_from_slab_middle_A": {"O": -0.16}}, "structure": {"cell": {"a": 14.05, "b": 10.05, "c": 10.158}, "sites": [["Y", "8d", 0.1179, 0.2508, 0.032], ["W", "4c", 0, 0.5256, 0.25], ["W", "8d", 0.143, 0.1085, 0.3844], ["O", "8d", 0.0329, 0.1802, 0.431], ["O", "8d", 0.0616, 0.3727, 0.8646], ["O", "8d", 0.0831, 0.4232, 0.1662], ["O", "8d", 0.139, 0.0658, 0.9121], ["O", "8d", 0.1627, 0.1394, 0.2145], ["O", "8d", 0.236, 0.18, 0.4794]], "relaxed_in": "r²SCAN", "starting_structure": "a calculated one from the Materials Project", "slab": {"atoms": 136, "thickness_A": 28.1, "surface_cell": {"a": 10.05, "b": 10.16, "gamma": 90.0}}}, "ground_state": {"method": "r²SCAN", "program": "dft", "energy_above_hull_meV_per_atom": 17, "magnetic_order": "none"}, "notes_on_the_results": {"notes": ["The surface stress isn't converged with thickness: a thinner slab gives 0.3 N/m.", "The remaining notes are on the crystal's structure and ground state.", "The crystal lies 17 meV per atom above another structure of this formula, one built by analogy in space group C2/c."]}, "run_times": {"this_property": ["The learned potential PET-OMat, first guess at the structure, which DFT may not use (68 atoms): 18 s on 4 vCPUs (AMD EPYC).", "The learned potential PET-OMat, screening and relaxations of candidate slabs, 6 runs: from 8 s (at most 128 atoms) to 22 min (at most 200 atoms, 8 faces) on 16 vCPUs, summing to 46 min.", "r²SCAN relaxation in a fixed cell, 8 runs (4 k-points, cell with vacuum): from 66 s (68 atoms, 7 steps) to 13 min (204 atoms, 13 steps) on 16 vCPUs (AMD EPYC), summing to 51 min.", "r²SCAN single point, 15 runs: from 20 s (68 atoms, 12 k-points) to 4.0 min (204 atoms, 4 k-points, cell with vacuum) on 16 vCPUs (AMD EPYC), summing to 21 min.", "r²SCAN single point with band energies, 5 runs (4 k-points): from 15 s (68 atoms, bands at 1 k-point) to 9.6 min (204 atoms, bands at 14 k-points, cell with vacuum) on 16 vCPUs (AMD EPYC), summing to 29 min.", "HSE06 single point with band energies (68 atoms, 4 k-points, bands at 3 k-points): 72 s on 32 vCPUs (AMD EPYC).", "HSE06 single point (68 atoms, 4 k-points, cell with vacuum): 76 min on 16 vCPUs (AMD EPYC).", "HSE06 single point, 3 runs (136 atoms, cell with vacuum): from 42 min to 69 min (both of those: 1 k-point) on 32 vCPUs, summing to 2.8 h.", "Together these used 149 vCPU-hours.", "These runs were for 4 cuts of its faces together."]}}